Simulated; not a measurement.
{"formula": "C18H12N2O4Zn", "space_group": "P-1", "property": "Bader charges", "method": {"name": "r²SCAN+rVV10, with Bader's analysis of the density", "program": "our DFT code", "known_error": "In our tests on over 100 crystals, our DFT code's and VASP's mean charges of an element differed by 0.01 e in the median, and by about 0.3 e at most, in perchlorates, where our DFT code's match a calculation with all the electrons."}, "notes": ["Sites are numbered by element in the order of the structure's list, and are given only where an element's atoms differ by 0.05 e or more.", "A Bader charge is not an oxidation state: in a salt it's usually smaller, and in an alloy it also counts how the atoms share the space.", "Our own script averages the atoms' charges, and gives any maximum of the density on a bond between two like atoms of a non-metal or metalloid to those atoms.", "The remaining notes are on the crystal's structure and ground state.", "The gap in r²SCAN+rVV10 is typically 20 to 30% too narrow, by our tests."], "caution": "The crystal's structure or ground state is in some doubt; see the notes after the results.", "structure": {"cell": {"a": 8.83, "b": 10.081, "c": 9.8, "alpha": 80.39, "beta": 74.82, "gamma": 71.76}, "sites": [["N", "2i", 0.1442, 0.3633, 0.209], ["N", "2i", 0.2478, 0.6477, 0.4267], ["H", "2i", 0.0224, 0.5538, 0.1223], ["H", "2i", 0.0968, 0.0922, 0.569], ["H", "2i", 0.1785, 0.864, 0.3904], ["H", "2i", 0.2051, 0.2707, 0.8858], ["H", "2i", 0.1878, 0.843, 0.9536], ["H", "2i", 0.2249, 0.0477, 0.0399], ["H", "2i", 0.2377, 0.5594, 0.905], ["H", "2i", 0.2857, 0.1736, 0.2807], ["H", "2i", 0.3378, 0.4326, 0.4453], ["H", "2i", 0.3799, 0.8708, 0.1621], ["H", "2i", 0.4554, 0.5803, 0.779], ["H", "2i", 0.5172, 0.1601, 0.0707], ["Zn", "2i", 0.0605, 0.6381, 0.6134], ["C", "2i", 0.1372, 0.3316, 0.6255], ["C", "2i", 0.1265, 0.0824, 0.6714], ["C", "2i", 0.1074, 0.8372, 0.7073], ["C", "2i", 0.135, 0.4694, 0.1066], ["C", "2i", 0.1521, 0.1955, 0.7171], ["C", "2i", 0.1396, 0.9558, 0.7566], ["C", "2i", 0.188, 0.1817, 0.8502], ["C", "2i", 0.1793, 0.9419, 0.8879], ["C", "2i", 0.2011, 0.0556, 0.9352], ["C", "2i", 0.2576, 0.4723, 0.9859], ["C", "2i", 0.2814, 0.2565, 0.1943], ["C", "2i", 0.2606, 0.7677, 0.348], ["C", "2i", 0.3502, 0.5272, 0.3788], ["C", "2i", 0.3725, 0.7705, 0.2192], ["C", "2i", 0.3984, 0.3589, 0.9669], ["C", "2i", 0.4099, 0.2499, 0.0761], ["C", "2i", 0.465, 0.521, 0.2518], ["C", "2i", 0.4773, 0.6449, 0.1673], ["O", "2i", 0.0085, 0.8644, 0.6268], ["O", "2i", 0.1069, 0.3398, 0.5057], ["O", "2i", 0.1601, 0.4314, 0.6734], ["O", "2i", 0.1794, 0.7126, 0.7461]], "relaxed_in": "r²SCAN+rVV10", "starting_structure": "a measured one from the Crystallography Open Database"}, "values": {"mean_charges_e": {"N": -1.32, "H": 0.09, "Zn": 1.39, "C": 0.29, "O": -1.27}, "charges_of_unlike_sites_e": {"H1": 0.11, "H2": 0.13, "H3": 0.13, "H4": 0.07, "H5": 0.07, "H6": 0.04, "H7": 0.15, "H8": 0.1, "H9": 0.11, "H10": 0.05, "H11": 0.1, "H12": 0.07, "C1": 1.72, "C2": -0.04, "C3": 1.7, "C4": 0.53, "C5": -0.03, "C6": -0.02, "C7": -0.05, "C8": -0.04, "C9": -0.04, "C10": -0.04, "C11": 0.54, "C12": 0.53, "C13": 0.54, "C14": -0.03, "C15": -0.02, "C16": -0.04, "C17": -0.01, "C18": -0.01}, "mean_basin_volumes_Å3": {"N": 13.7, "H": 6.0, "Zn": 9.3, "C": 10.3, "O": 15.9}}, "ground_state": {"method": "r²SCAN+rVV10", "program": "our DFT code", "energy_above_hull_meV_per_atom": 199, "magnetic_order": "none"}, "notes_on_the_results": {"notes": ["The basins leave out 10% of the cell, where the density is under 0.001 electrons per bohr³.", "The remaining notes are on the crystal's structure and ground state.", "The crystal's relaxation moved far from the starting structure.", "Its volume ends 6% smaller than in the measured structure from which it began. The calculation leaves out thermal and zero-point expansion."]}, "run_times": {"this_property": ["Our DFT code, r²SCAN+rVV10 single point with Bader charges (74 atoms, 60 k-points): 70 s on 16 vCPUs (AMD EPYC)."]}}